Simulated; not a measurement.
{"formula": "SrTi4(PO4)6", "space_group": "R-3", "property": "relaxed structure and formation energy", "method": {"name": "r²SCAN", "program": "dft", "known_error": "On oxides and halides in our tests, it missed measured formation enthalpies by 0.07 eV per atom and volumes by 1% on average. Its competing phases and elements may have used any of our builds. Put on one zero, their energies agreed within 0.13 meV per atom in nine of ten, but about one magnetic run in fifty ended in another state."}, "notes": ["A learned potential took the relaxation's first steps, and DFT finished it. No distortion of lower symmetry was looked for, except any that an order of spins or orbitals brings, so the crystal may be unstable against one.", "The hull is built from a list of measured and predicted phases of these elements, in the same method. Most of those were relaxed by a learned potential and then loosely by DFT, which in a few left the potential's cell as it was.", "In our tests the cohesive energies of 22 transition metals missed by 0.4 eV per atom on average, and a compound carries its elements' errors in proportion.", "A label such as Ti1 counts that element's sites, in the structure's order.", "Our list of phases has no other structure of this formula, so none was compared.", "In a wide-gap oxide of Ti, V, Nb, Ta, Mo or W, the gap in r²SCAN is typically 0 to 15% below the measured edge of absorption, by our tests."], "structure": {"cell": {"a": 8.323, "c": 22.684}, "sites": [["Sr", "3a", 0, 0, 0], ["Ti", "6c", 0, 0, 0.1492], ["Ti", "6c", 0, 0, 0.3548], ["P", "18f", 0.003, 0.2856, 0.7482], ["O", "18f", 0.0142, 0.1889, 0.0908], ["O", "18f", 0.0142, 0.8187, 0.1942], ["O", "18f", 0.0716, 0.2179, 0.4002], ["O", "18f", 0.0767, 0.2187, 0.6976]], "relaxed_in": "r²SCAN", "before_relaxation": {"source": "a calculated one from the Materials Project", "space_group": "R-3", "cell": {"a": 8.48, "c": 22.776}, "sites": [["Sr", "3a", 0, 0, 0], ["Ti", "6c", 0, 0, 0.1497], ["Ti", "6c", 0, 0, 0.3561], ["P", "18f", 0.0032, 0.2855, 0.7482], ["O", "18f", 0.0032, 0.1824, 0.0907], ["O", "18f", 0.0163, 0.8213, 0.1946], ["O", "18f", 0.0614, 0.2131, 0.4021], ["O", "18f", 0.067, 0.2147, 0.6964]]}}, "values": {"formation_energy_eV_per_atom": -2.855, "energy_above_hull_meV_per_atom": 0, "cohesive_energy_eV_per_atom": 5.97, "band_gap_eV": 3.38, "gap_is_direct": false, "least_direct_gap_eV": 3.39, "density_g_per_cm3": 3.11, "volume_Å3_per_atom": 12.96, "magnetic_order": "none", "dimensions_of_bonding": 3, "is_polar": false, "nearest_neighbours_Å": {"P–O": 1.53, "Ti–O": 1.87, "Sr–O": 2.56}, "neighbours": {"Sr": "12 O (6 at 2.56 and 6 at 3.32 Å)", "Ti1 and Ti2": "6 O at 1.87 to 2.01 Å [TiO₆ octahedron, angles 81 to 97°]", "P": "4 O (3 at 1.53 and 1 at 1.54 Å)", "O1": "1 P at 1.54 Å, 1 Ti at 2.01 Å (P–O–Ti 141°) and 1 Sr at 2.56 Å", "O2 and O3": "1 P at 1.53 Å and 1 Ti at 1.87 to 1.90 Å (P–O–Ti 149 to 153°)", "O4": "1 P at 1.53 Å, 1 Ti at 1.99 Å (P–O–Ti 141°) and 1 Sr at 3.32 Å"}, "shortest_distances_of_other_pairs_Å": {"Sr–Ti": 3.38, "Sr–P": 3.51}, "lowest_mixture_of_other_formulas": [{"formula": "Ti2O(PO4)2", "space_group": "C2/m", "share_of_atoms": 0.371, "formation_energy_eV_per_atom": -2.845, "structure_is_by_analogy": true}, {"formula": "SrTi(PO4)2", "space_group": "C2/c", "share_of_atoms": 0.343, "formation_energy_eV_per_atom": -2.954, "structure_is_from": "the Materials Project"}, {"formula": "TiP2O7", "space_group": "P2_1/c", "share_of_atoms": 0.286, "formation_energy_eV_per_atom": -2.691, "structure_is_by_analogy": true}], "energy_above_that_mixture_meV_per_atom": -17}, "notes_on_the_results": {"notes": ["Through its 12 O, Sr shares faces with 2 Ti, edges with 6 P, and corners with 6 Ti. Through its 6 O, Ti1 shares a face with 1 Sr, and corners with 6 P. Through its 6 O, Ti2 shares corners with 3 Sr and 6 P. Through its 4 O, P shares an edge with 1 Sr, and corners with 4 Ti.", "The formation energy is relative to fcc Sr (ferromagnetic in r²SCAN, unlike the real metal; the moments lower that metal by about 8 meV per Sr atom), ω-Ti (lower in r²SCAN than its usual form), black P (measured enthalpies usually start from red P or else from white P, which lies higher) and O₂ molecules.", "The relaxed crystal is itself among the listed phases, one from the Materials Project, and the Materials Project or the COD lists a sample in its space group.", "No moments survive from a start with parallel spins.", "The band gap is indirect, from the zone-boundary point k = (0, 0.5, 1) to a point near k = (0, 0.13, 1.07). The least direct gap lies at a point near k = (0.05, 0.41, 1.03). Here k is in the reciprocal axes of the conventional cell."]}, "run_times": {"relaxation_and_ground_state": ["The learned potential PET-MAD, first guess at the structure, which DFT may not use (35 atoms): 10 s on 4 vCPUs (Intel Xeon).", "r²SCAN single point, 2 runs (35 atoms): 8 s (25 k-points, spin-polarised) and 9 s (98 k-points) on 16 vCPUs (AMD EPYC).", "r²SCAN relaxation (35 atoms, 25 k-points, 5 steps): 10 s on 16 vCPUs (AMD EPYC).", "r²SCAN single point with band energies, 3 runs (35 atoms, 25 k-points): from 7 s (bands at 15 k-points) to 15 s (bands at 45 k-points) on 16 vCPUs (AMD EPYC), summing to 36 s.", "Together these used 17 vCPU-minutes."]}}